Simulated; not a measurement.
{"formula": "NbFeP", "space_group": "P2_1/m", "property": "magnetic ground state among collinear orders", "method": {"name": "r²SCAN", "program": "dft", "known_error": "On metals of V to Ni other than oxides and halides in our tests, it told rightly whether a magnet has a net moment or is an antiferromagnet in 82 of 96, made strong magnets' net moments 14% too large on average, and gave moments to 13 of 22 that have no magnetic order. Its competing phases and elements may have used any of our builds. Put on one zero, their energies agreed within 0.13 meV per atom in nine of ten, but about one magnetic run in fifty ended in another state."}, "notes": ["The moments are spins alone, and a site's is that within a sphere whose radius is about 0.4 of its atom's shortest bond.", "A label such as Nb3 counts that element's sites, in the structure's order.", "r²SCAN puts the magnetic metals Cr, Fe and Co too low in energy beside many of their compounds, so one that has been made can seem unstable, most of all where that element is among its competing phases.", "Plain r²SCAN's moments in the antiferromagnetic metals that we tested were about right where the measured ones are large, but 1 to 2 μB too high where those are about 2 μB or less. Plain r²SCAN also gives moments, small or large, to many metals that have no magnetic order."], "caution": "Some of these results are doubtful; see the notes after them.", "structure": {"cell": {"a": 6.144, "b": 3.565, "c": 10.586, "beta": 91.16}, "sites": [["Nb", "2e", 0.0324, 0.25, 0.2105], ["Nb", "2e", 0.5259, 0.25, 0.118], ["Nb", "2e", 0.6462, 0.25, 0.4172], ["Fe", "2e", 0.008, 0.25, 0.5906], ["Fe", "2e", 0.1422, 0.25, 0.9601], ["Fe", "2e", 0.6417, 0.25, 0.705], ["P", "2e", 0.2217, 0.25, 0.4208], ["P", "2e", 0.2627, 0.25, 0.7533], ["P", "2e", 0.7771, 0.25, 0.9269]], "relaxed_in": "r²SCAN", "starting_structure": "a calculated one from the Alexandria database"}, "values": {"magnetic_order": "antiferromagnetic", "kind_of_order_is_decided_in_this_method": true, "net_moment_μB_per_formula_unit": 0.0, "site_moments_μB": {"Nb3": [0.04, -0.04], "Fe1": [1.34, -1.34], "Fe2": [0.26, -0.26], "Fe3": [2.15, -2.15]}, "list_of_orders": [{"order": "the ground state's order (spins opposed in all of the Fe1–Fe3 pairs at 2.59 Å, half of the Fe1–Fe1 pairs at 2.62 Å, all of the Fe1–Fe3 pairs at 4.04 Å and half of the Fe3–Fe3 pairs at 6.74 Å)", "energy_meV_per_magnetic_atom": -16.9}, {"order": "spins opposed in none of the Fe1–Fe3 pairs at 2.59 Å, none of the Fe1–Fe1 pairs at 2.62 Å, all of the Fe1–Fe3 pairs at 4.04 Å and all of the Fe3–Fe3 pairs at 6.74 Å (0.6 to 2.1 μB on Fe)", "energy_meV_per_magnetic_atom": -12.2}, {"order": "spins opposed in none of the Fe1–Fe3 pairs at 2.59 Å, none of the Fe1–Fe1 pairs at 2.62 Å, all of the Fe1–Fe3 pairs at 4.04 Å and none of the Fe3–Fe3 pairs at 6.74 Å (0.6 to 2.1 μB on Fe)", "energy_meV_per_magnetic_atom": -10.1}, {"order": "spins opposed in all of the Fe1–Fe3 pairs at 2.59 Å, none of the Fe1–Fe1 pairs at 2.62 Å, all of the Fe1–Fe3 pairs at 4.04 Å and none of the Fe3–Fe3 pairs at 6.74 Å", "energy_meV_per_magnetic_atom": 0}]}, "ground_state": {"method": "r²SCAN", "program": "dft", "energy_above_hull_meV_per_atom": 31}, "notes_on_the_results": {"notes": ["By their coarse meshes of k-points, the list's energies can be several meV off.", "The crystal lies 31 meV per atom above another structure of this formula, one from the Materials Project in space group Pnma.", "Spins are opposed in all of the Fe1–Fe3 pairs at 2.58 Å and in half of the Fe1–Fe1 pairs at 2.62 Å.", "This is the lowest state found from 52 collinear starts. The list's distances and energies, per magnetic atom, are from rougher runs with fewer k-points, on the structure relaxed from parallel spins. With the two compared states relaxed and with the full k-points, this state lies 96 meV per magnetic atom below the state whose large Fe spins are parallel. The list leaves out further states, from −8.3 up. The atoms that count as magnetic here are 2/3 of the Fe.", "In its magnetic order, a distortion strains the crystal by up to 0.3% and shifts atoms by up to 0.03 Å, which is averaged out in the structure that is given."]}}